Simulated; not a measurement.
{"formula": "Ni0.5Rh1.5Si", "space_group": "Pnma", "property": "random alloy", "of": {"alloy": "(Ni1-xRhx)2Si", "x": 0.75}, "method": {"name": "r²SCAN on a special quasirandom cell of 60 atoms, at 0 K and without the entropy of mixing", "program": "Our DFT code, and icet 4.0 for the arrangement", "known_error": "We have no test on such alloys, and in our tests on eight alloys of two metals, the mixing energy missed the measured or fitted one by 17 meV per atom on average, and by 48 in Cu–Au."}, "notes": ["Neither end member was found to have moments, and the cell was calculated without spin.", "Ni is spread evenly over 2 kinds of site, though real atoms may prefer one.", "The formation energy is relative to fcc Rh, ferromagnetic fcc Ni and diamond Si."], "structure": {"cell": {"a": 5.421, "b": 3.853, "c": 7.255}, "sites": [[{"Ni": 0.25, "Rh": 0.75}, "4c", 0.029, 0.25, 0.1945], [{"Ni": 0.25, "Rh": 0.75}, "4c", 0.1593, 0.25, 0.5684], ["Si", "4c", 0.2272, 0.25, 0.8909]], "relaxed_in": "r²SCAN", "starting_structure": "one between the relaxed Ni2Si and Rh2Si, both begun in the structure of Ni2Si, which is a measured one from the Crystallography Open Database"}, "values": {"mixing_energy_meV_per_atom": 0.8, "interaction_parameter_eV_per_shared_site": 0.007, "formation_energy_eV_per_atom": -0.693, "density_g_per_cm3": 9.28, "volume_Å3_per_atom": 12.63, "volume_above_vegards_law_percent": 1.2}, "ground_state": {"method": "r²SCAN", "program": "our DFT code", "energy_above_hull_meV_per_atom": 43}, "repeats": [{"of": "a random alloy's supercell", "report": ["VASP and our DFT code each calculated the alloy's cell and its end members' again in r²SCAN, with the atoms held. The cell had fewer k-points than for its values, whose error the two codes share.", "VASP's mixing energy is 0.2 meV per atom higher, and its forces on the cell differ by up to 0.01 eV/Å."], "run_times": {"this_calculation": ["Our DFT code, r²SCAN single point (60 atoms, 60 k-points): 93 s on 16 vCPUs (AMD EPYC)."]}}], "notes_on_the_results": {"notes": ["Among measured and predicted phases the hull is of Rh2Si (Pnma) and NiRhSi (Pnma), and lies 42 meV per atom below the end members in this structure, from which the mixing energy is taken.", "The mixing energy takes the end members on the cell's own k-points, and would be 0.8 meV per atom with them on their usual meshes. In our tests on small cells of metals, the k-points left errors of up to 4 meV per atom in the mixing energy.", "The structure is the supercell's average, in Ni2Si's symmetry, and the atoms lie up to 0.17 Å from its sites. A learned potential took the relaxation's first steps, and DFT finished it."]}, "run_times": {"this_property": ["Our DFT code, r²SCAN single point, 5 runs (12 atoms): from 17 s (72 k-points, spin-polarised) to 49 s (700 k-points) on 4 vCPUs (Intel Xeon), summing to 2.5 min.", "Our DFT code, r²SCAN relaxation (12 atoms, 288 k-points, 6 steps): 8 s on 16 vCPUs (Intel Xeon).", "Our DFT code, r²SCAN single point with band energies (12 atoms, 336 k-points, bands at 310 k-points): 10 s on 16 vCPUs (Intel Xeon).", "The learned potential PET-MAD, first guess at the structure, which DFT may not use (12 atoms): 12 s on 4 vCPUs (AMD EPYC).", "Our DFT code, r²SCAN single point, 10 runs (12 atoms): from 9 s (210 k-points, light settings) to 25 s (210 k-points, spin-polarised, light settings) on 4 vCPUs (AMD EPYC), summing to 3.1 min.", "Our DFT code, r²SCAN single point, 4 runs: from 8 s (12 atoms, 210 k-points, spin-polarised, light settings) to 3.2 min (60 atoms, 120 k-points) on 16 vCPUs (AMD EPYC), summing to 4.2 min.", "Our DFT code, r²SCAN relaxation, 2 runs: 11 s (12 atoms, 240 k-points, 7 steps) and 2.9 min (60 atoms, 60 k-points, 5 steps) on 16 vCPUs (AMD EPYC).", "Our DFT code, r²SCAN single point with band energies (12 atoms, 280 k-points, bands at 250 k-points): 10 s on 16 vCPUs (AMD EPYC).", "The learned potential PET-MAD, relaxations of the shaken end members, with the choice of their supercell (60 atoms): 40 s on 4 vCPUs (AMD EPYC).", "icet and the learned potential PET-MAD, search for a special quasirandom structure, and its relaxation to start DFT from (60 atoms): 74 s on 4 vCPUs (AMD EPYC).", "Together these used 2.6 vCPU-hours.", "Its runs, timed or not, include those on its pure end members."]}}